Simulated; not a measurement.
{"formula": "TiAuAl", "space_group": "P6_3/mmc", "property": "Raman spectrum", "method": {"name": "harmonic modes at Γ, from force constants by displacements in r²SCAN", "program": "The DFT code, with our own scripts for the modes and their symmetries", "known_error": "In our tests on 8 metals, half of 23 measured Raman lines were met within 2.1%, but three were 13 to 15% off."}, "notes": ["The lines' areas aren't calculated.", "The magnetic order has less symmetry than the atoms, and the modes are averaged over its domains, so any splitting that it causes is left out.", "Scattering by magnons is left out.", "The k-points can move a metal's low modes far: in our tests a denser mesh raised one by half in one metal, and made a large imaginary one real in another.", "The values leave out spin–orbit coupling.", "The remaining notes are on the crystal's structure and ground state.", "r²SCAN can give a metal moments that are too large, or that the real one lacks, and can choose the wrong order."], "caution": "Some of these results are doubtful; see the notes after them.", "values": {"lines_allowed_by_symmetry": 2, "strongest_line_cm-1": null, "strongest_line_percent_of_area": null, "strongest_line_efficiency_1e-9_per_cm_per_sr": null, "total_efficiency_1e-9_per_cm_per_sr": null, "lines": [{"frequency_cm-1": 90, "symmetry": "E2g", "kinetic_energy_and_motion": "Au 93%"}, {"frequency_cm-1": 325, "symmetry": "E2g", "kinetic_energy_and_motion": "Al 93%"}], "optical_modes_by_where_symmetry_allows_them": {"Raman": "2E2g", "infrared": "2A2u + 2E1u", "neither Raman nor infrared": "2B1g + B2u + E2u"}}, "structure": {"cell": {"a": 4.406, "c": 5.844}, "sites": [["Ti", "2a", 0, 0, 0], ["Au", "2c", "1/3", "2/3", 0.25], ["Al", "2d", "1/3", "2/3", 0.75]], "relaxed_in": "r²SCAN", "starting_structure": "a calculated one from the Materials Project"}, "ground_state": {"method": "r²SCAN", "program": "dft", "energy_above_hull_meV_per_atom": 0, "magnetic_order": "antiferromagnetic"}, "notes_on_the_results": {"notes": ["In r²SCAN the crystal has no gap, so any laser would be in resonance.", "A separate calculation of its harmonic spectrum, by frozen waves, found no imaginary mode at its own wavevectors.", "The remaining notes are on the crystal's structure and ground state.", "A non-collinear magnetic order, of which none was calculated, is likely to be lower."]}, "run_times": {"this_property": ["r²SCAN finite-difference Γ-point phonons with their ground state (12 atoms, 480 k-points, spin-polarised): 13 min on 16 vCPUs (AMD EPYC)."]}}